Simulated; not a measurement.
{"formula": "BaFeNiAs2", "space_group": "I-4m2", "property": "surface energy and work function", "of": {"face": "(1 0 1)", "terminations": ["half a plane of Ba, with Fe at 0.96 Å beneath it as cut", "half a plane of Ba, with Ni at 0.96 Å beneath it as cut"]}, "method": {"name": "r²SCAN on a slab", "program": "dft", "known_error": "In our r²SCAN tests on four faces of Fe and Ni, work functions were 0.25 to 1.0 eV too low, and Fe's mean surface energy matched measurement; other magnets' are untested."}, "notes": ["The slab was started in the crystal's magnetic order, and no other was tried at the face.", "The surface stress is rough: in our test on one face of a metal, it went from 0.8 to 1.9 N/m with the mesh and the thickness.", "The moments are sizes, for each element's outermost atoms, however deep those lie. Each is within a sphere whose radius is about 0.4 of its atom's shortest bond, so a change in that bond at the face changes the value by that alone.", "The cut leaves half of one plane on each side, and a face that ends in a whole plane can have very different values.", "The slab's two sides differ, so its energy and stress are their means, and any pair of numbers is in the order of the terminations.", "The slab is bare and stoichiometric. A learned potential (PET-OMat) chose its cut and starting positions, from which r²SCAN relaxed it, with its middle held. A reconstruction may have been missed, and no other thickness was tried.", "The remaining notes are on the crystal's structure and ground state.", "r²SCAN can give a metal moments that are too large, or that the real one lacks, and can choose the wrong order."], "values": {"mean_surface_energy_J_per_m2": 0.9, "work_function_eV": [2.6, 2.47], "mean_tensile_surface_stress_averaged_over_directions_N_per_m": 0.3, "outer_atoms_move_out_from_slab_middle_A": [{"Ba": -0.2}, {"Ba": -0.23}], "moment_within_spheres_of_topmost_atoms_μB": [{"Fe": 2.71}, {"Fe": 2.78}], "their_moment_within_spheres_in_the_crystal_μB": [{"Fe": 2.73}, {"Fe": 2.73}]}, "structure": {"cell": {"a": 4.053, "c": 12.54}, "sites": [["Ba", "2a", 0, 0, 0], ["Fe", "2c", 0, 0.5, 0.25], ["Ni", "2d", 0, 0.5, 0.75], ["As", "4e", 0, 0, 0.3486]], "relaxed_in": "r²SCAN", "starting_structure": "a calculated one from the Open Quantum Materials Database", "slab": {"atoms": 30, "thickness_A": 11.6, "surface_cell": {"a": 6.89, "b": 8.1, "gamma": 72.9}}}, "ground_state": {"method": "r²SCAN", "program": "dft", "energy_above_hull_meV_per_atom": 0, "magnetic_order": "antiferromagnetic"}, "notes_on_the_results": {"notes": ["The cut breaks 15.0 Ba–As (3.44 Å), 7.5 Fe–Ni (2.86 to 2.87 Å), 3.7 Fe–As (2.37 Å) and 3.7 Ni–As (2.37 Å) bonds per nm², for the two new faces together.", "Another cut of this face gives 0.87 J/m², as the mean of its two sides."]}, "run_times": {"this_property": ["The learned potential PET-OMat, first guess at the structure, which DFT may not use (10 atoms): 12 s on 4 vCPUs (AMD EPYC).", "The learned potential PET-OMat, screening and relaxations of candidate slabs, 3 runs (at most 96 atoms): from 85 s (1 face) to 3.2 min (12 faces) on 16 vCPUs (AMD EPYC), summing to 6.1 min.", "r²SCAN relaxation in a fixed cell, 4 runs (spin-polarised, cell with vacuum): from 83 s (20 atoms, 49 k-points, 5 steps) to 9.5 min (40 atoms, 25 k-points, 7 steps) on 16 vCPUs (Intel Xeon), summing to 22 min.", "r²SCAN single point, 7 runs (spin-polarised): from 2.2 min (10 atoms, 952 k-points) to 7.4 min (30 atoms, 56 k-points, cell with vacuum) on 16 vCPUs (Intel Xeon), summing to 29 min.", "Together these used 15 vCPU-hours.", "These runs were for 4 cuts of its faces together."]}}